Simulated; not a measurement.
{"formula": "TlCr5Se8", "space_group": "C2/m", "property": "magnetocrystalline anisotropy and orbital moments", "method": {"name": "r²SCAN with spin–orbit coupling, in the projected form, by second variation, without the spins' canting", "program": "dft", "known_error": "On insulators with first-row d³ or high-spin d⁵ ions in our tests, it missed the measured anisotropy by up to 0.35 meV per magnetic atom. On eight of those in the DFT code, second variation missed by up to 0.13 meV, which was half of that crystal's measured value, and gave the wrong sign for one with a tiny anisotropy. r²SCAN has no unique form for spins that can tilt. On 60 random magnets with small cells, in the DFT code but with older PAW data and coarser k-meshes, the spin–orbit part in its multicollinear form, which we trust less, differed from the projected form's by a median of 21%, and had the other sign for 6."}, "notes": ["With so heavy an element, second variation can be a third off a self-consistent result.", "The anisotropy is for 0 K, and includes the dipolar energy. We haven't tested the orbital moments against measurements.", "An element's sites are numbered as they come in the structure.", "The remaining notes are on the crystal's structure and ground state.", "r²SCAN can choose the wrong magnetic order, or give one to a crystal that really has none."], "caution": "Some of these results are doubtful; see the notes after them.", "values": {"anisotropy_constant_MJ_per_m3": 0.088, "anisotropy_energy_meV_per_magnetic_atom": 0.033, "easy_axis": "[0.84 0 1]", "hard_axis": "b", "direction_is_clear_of_the_known_error": false, "spin_magnetisation_T": 0.57, "orbital_moments_μB": {"spins along [0.84 0 1]": {"Cr1": 0.002, "Se1": 0.007, "Se2": 0.004, "Se3": 0.009, "Se4": 0.008}, "spins along [−0.17 0 1]": {"Cr1": -0.001, "Se1": 0.005, "Se2": 0.004, "Se3": 0.008, "Se4": 0.008}}}, "structure": {"cell": {"a": 18.949, "b": 3.665, "c": 9.089, "beta": 105.32}, "sites": [["Tl", "2a", 0, 0, 0], ["Cr", "2d", 0, 0.5, 0.5], ["Cr", "4i", 0.1578, 0, 0.4743], ["Cr", "4i", 0.2044, 0, 0.8343], ["Se", "4i", 0.0761, 0, 0.6515], ["Se", "4i", 0.2619, 0, 0.3441], ["Se", "4i", 0.3299, 0, 0.0109], ["Se", "4i", 0.4164, 0, 0.6775]], "relaxed_in": "r²SCAN", "starting_structure": "a measured one from the Crystallography Open Database"}, "ground_state": {"method": "r²SCAN", "program": "dft", "energy_above_hull_meV_per_atom": 0, "magnetic_order": "ferromagnetic"}, "notes_on_the_results": {"notes": ["Spin–orbit coupling is added to the collinear state by second variation. In r²SCAN the spin moments within atomic spheres are Cr1 2.88, Cr2 2.93, Cr3 2.93, Se1 −0.11, Se2 −0.09, Se3 −0.14, Se4 −0.11 μB. Without spin–orbit coupling, and on a rough k-mesh, the gap is about 0.5 eV.", "The easiest direction comes out as [0.84 0 1]. Spins along [−0.17 0 1] cost 0.0334 meV per magnetic atom more, and along b, the hardest, 0.0513. The barrier between the first two is K = 0.088 MJ/m³, to within about 0.003 from the k-points and their smearing. K is less than semilocal functionals usually miss by in an insulator, so which direction is easier isn't settled.", "In meV per magnetic atom, the energy along [−0.17 0 1] less that along [0.84 0 1] is made of +0.0306 from spin–orbit coupling in second variation and +0.0029 from the dipolar fields between the atoms (without a sample's shape). Half the change in each element's spin–orbit energy is Tl +0.0116, Cr −0.0058, Se +0.0256. That splits what two elements cause together equally between them, and would add up to the first part if second order were exact.", "Orbital moments are means over a site's atoms, projected on orthogonalised (Löwdin) atomic orbitals, in second variation, and positive where parallel to the atom's spin.", "The anisotropy field 2|K|/M would be 0.385 T and the hardness 0.58, but no field, magnetic hardness or energy product is given as a value, since K's sign isn't settled.", "The dipolar part is summed over the spin density of the run without spin–orbit coupling. It leaves out each atom's field on itself, taking an atom to be all the points that lie nearest to it. With touching spheres as the atoms, it would be +0.0025 meV per magnetic atom, in place of +0.0029.", "In its projected form, r²SCAN sees the spin density only along the direction that is being tested, so a tilt of the spins away from that direction has no exchange field. Symmetry lets the spins cant when they lie along some of these directions. The projected form leaves out the energy of that canting, which can exceed the whole anisotropy, and reverse its sign. Second variation in the multicollinear form, which includes canting but can also give an ion a false anisotropy, above all one of spin ½, would make the whole energy along [−0.17 0 1] less that along [0.84 0 1] +0.0274 meV per magnetic atom, in place of +0.0334.", "The finest k-mesh has 480 points, with a smearing of 0.05 eV. The directions are compared by their free energies at that smearing. The PAW data and the cutoff, of 528 eV, are the defaults of the DFT code.", "The remaining notes are on the crystal's structure and ground state.", "The gap depends on the magnetic order: on the k-points of the final runs in r²SCAN, an order with opposed spins at +3.5 meV per Cr has a gap about 0.4 eV wider than the given order's.", "Without a U, the gap in r²SCAN of a compound with moments on an open d shell can be several times too narrow."]}, "run_times": {"this_property": ["r²SCAN single point (14 atoms, 60 k-points, spin-polarised): 58 s on 4 vCPUs (Intel Xeon).", "NumPy and SciPy, dipolar sum over the spin density: 22 s on 4 vCPUs (Intel Xeon).", "r²SCAN single point with force-theorem magnetic anisotropy, continued from the converged state, 3 runs (14 atoms, 60 k-points, spin-polarised): from 3.9 min to 14 min (480-point k-mesh for the non-self-consistent bands) on 4 vCPUs (Intel Xeon), summing to 27 min.", "Together these used 1.9 vCPU-hours."]}}